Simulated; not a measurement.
{"formula": "Tl2Bi2SnS6", "space_group": "P-31m", "property": "band gap", "method": {"name": "HSE06, without phonons or spin–orbit coupling, but for the values that name the coupling", "program": "dft", "known_error": "In our tests on 27 semiconductors to which it gave under 1 eV, HSE06 missed the measured gap by 0.2 eV on average."}, "notes": ["HSE06's band edges were sought on its k-mesh, at points where the ground state's bands lie at or near their edges, and where its own levels pointed to a narrower gap. So a place that symmetry doesn't fix is usually taken from those bands, and is only rough.", "The change that spin–orbit coupling makes to the gap is from HSE06 made self-consistent with it.", "In our tests on 16 gaps under 4 eV, HSE06 with the coupling was 0.2 eV narrower than measured on average, and it can be 1 eV narrower in an ionic crystal.", "Coordinates of k are in the reciprocal axes of the conventional cell.", "The remaining notes are on the crystal's structure and ground state.", "The ground state's two gaps alone don't show whether spin–orbit coupling has inverted the bands."], "caution": "Some of these results are doubtful; see the notes after them.", "structure": {"cell": {"a": 6.789, "c": 7.555}, "sites": [["Tl", "2c", "1/3", "2/3", 0], ["Bi", "2d", "1/3", "2/3", 0.5], ["Sn", "1b", 0, 0, 0.5], ["S", "6k", 0.306, 0, 0.2954]], "relaxed_in": "r²SCAN+rVV10", "starting_structure": "a calculated one, made by putting other elements into a structure from the Materials Project or the Crystallography Open Database and relaxing it with the learned potential PET-OMat"}, "values": {"band_gap_eV": 0.52, "gap_type": "indirect", "valence_top_at": "Γ", "conduction_bottom_at": "near k = (0.33, 0.33, 0.29)", "least_direct_gap_eV": 1.17, "least_direct_gap_at": "Γ", "band_gap_with_spin_orbit_eV": 0.42, "least_direct_gap_with_spin_orbit_eV": 0.81}, "ground_state": {"method": "r²SCAN+rVV10", "program": "dft", "energy_above_hull_meV_per_atom": 54, "band_gap_eV": 0.18, "band_gap_with_spin_orbit_eV": 0.1, "magnetic_order": "none"}, "notes_on_the_results": {"notes": ["In so narrow a gap the coupling may have inverted the bands, which this calculation doesn't check."]}, "run_times": {"this_property": ["HSE06 single point with band energies, 3 runs (11 atoms): from 30 s (3×3×3 k-mesh, bands at 3 k-points) to 49 s (4×4×4 k-mesh, bands at 2 k-points) on 16 vCPUs (Intel Xeon), summing to 1.9 min.", "HSE06+SOC single point with band energies, 2 runs (11 atoms, 48 k-points): 94 s (bands at 1 k-point) and 3.1 min (bands at 3 k-points) on 32 vCPUs (Intel Xeon).", "Together these used 3.0 vCPU-hours."]}}